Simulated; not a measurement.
{"formula": "Ga2AsP", "space_group": "I-42d", "property": "electronic permittivity and Born charges", "method": {"name": "HSE06 perturbation theory, with the ions held, on the structure from r²SCAN", "program": "dft", "known_error": "In our tests of HSE06 on 19 crystals without moments, the electronic permittivity was typically 2% from the measured one, and at worst 35% too low."}, "notes": ["The indices and the reflectance, at normal incidence, hold well below the gap and above the vibrations, and the polarisability is by Clausius and Mossotti's relation.", "Tensors have x along a and y in the plane of a and b, and a Born tensor is that of the atom at its site's listed position, with a row for each direction of the field.", "The structure's stability wasn't tested in HSE06.", "The remaining notes are on the crystal's structure and ground state.", "The gap in r²SCAN is typically 20 to 30% too narrow, by our tests."], "structure": {"cell": {"a": 5.558, "c": 11.105}, "sites": [["Ga", "8d", 0.2621, 0.25, 0.125], ["As", "4a", 0, 0, 0], ["P", "4b", 0, 0, 0.5]], "relaxed_in": "r²SCAN", "starting_structure": "a calculated one from the Alexandria database"}, "values": {"electronic_permittivity": 9.79, "refractive_index": 3.13, "principal_refractive_indices": [3.129, 3.129, 3.129], "birefringence": 0.0, "reflectance_below_the_gap": 0.266, "electronic_polarisability_Å3_per_formula_unit": 15.3, "electronic_permittivity_tensor": [[9.79, 0, 0], [0, 9.79, 0], [0, 0, 9.79]], "born_charges_e": [{"site": "Ga", "mean": 2.18, "tensor": [[2.18, 0, 0], [0, 2.18, 0.01], [0, 0.06, 2.17]]}, {"site": "As", "mean": -1.97, "tensor": [[-1.99, -0.02, 0], [0.02, -1.99, 0], [0, 0, -1.91]]}, {"site": "P", "mean": -2.39, "tensor": [[-2.37, 0.01, 0], [-0.01, -2.37, 0], [0, 0, -2.43]]}]}, "ground_state": {"method": "r²SCAN", "program": "dft", "energy_above_hull_meV_per_atom": 3, "magnetic_order": "none"}, "notes_on_the_results": {"notes": ["The field's k-mesh was a little too coarse. So the response is corrected by two thirds of the change that r²SCAN shows from that mesh to a converged one, since HSE06's electronic permittivity changed by about that share in our tests. Uncorrected, its mean is 9.60.", "The remaining notes are on the crystal's structure and ground state.", "An estimate puts this formula's other structure higher. It rests on a stored DFT result in the DFT code's r²SCAN+rVV10, shifted by a fit to the scale of the DFT code's r²SCAN. Only the shift depends on a structure that a learned potential relaxed."]}, "run_times": {"this_property": ["HSE06 single point (8 atoms, 32 k-points): 14 s on 16 vCPUs (AMD EPYC).", "HSE06 DFPT permittivity and Born charges with their ground state, 2 runs (8 atoms): 5.6 min (32 k-points) and 16 min (5×5×5 k-mesh) on 16 vCPUs (AMD EPYC).", "r²SCAN DFPT permittivity and Born charges with their ground state, 2 runs (8 atoms, 5×5×5 k-mesh): 94 s and 3.3 min (10×10×10 k-mesh for the field's response in a reduced basis) on 16 vCPUs.", "Together these used 7.0 vCPU-hours."]}}